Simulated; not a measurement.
{"formula": "Ti6IrP2", "space_group": "P-62m", "property": "Mössbauer parameters", "of": {"nucleus": "193Ir"}, "method": {"name": "r²SCAN", "program": "dft", "known_error": "These runs use the DFT code's usual PAW data, as the ground state did."}, "notes": ["The hyperfine field rests on the calculated magnetic order, leaves out its orbital and dipolar parts, which can be as large, and isn't given as a value. It has hardly been tested at this nucleus, and may be several times off.", "Spin–orbit coupling is left out, which can move the gradients at and beside Ir. In our tests it moved some heavy elements' by next to nothing, and Bi's in Bi₂Se₃ by over half.", "The gradients are those of the magnetic state, whose order, uneven filling of the orbitals or slight distortion can give a site a gradient or an asymmetry that the structure's symmetry forbids."], "caution": "The crystal's structure or ground state is in some doubt; see the notes after the results.", "structure": {"cell": {"a": 6.903, "c": 3.359}, "sites": [["Ti", "3f", 0.4171, 0, 0], ["Ti", "3g", 0.7329, 0, 0.5], ["Ir", "1a", 0, 0, 0], ["P", "2d", "1/3", "2/3", 0.5]], "relaxed_in": "r²SCAN", "starting_structure": "a guess, made by putting other elements into a structure that a learned potential had relaxed, and scaling its cell"}, "values": {"sites": {"Ir": {"isomer_shift_mm_per_s": 3.16, "quadrupole_splitting_mm_per_s": 6.98, "Vzz_1e21_V_per_m2": 45.2, "asymmetry": 0.01, "Vzz_axis": "along c", "contact_hyperfine_field_T": null}}}, "ground_state": {"method": "r²SCAN", "program": "dft", "energy_above_hull_meV_per_atom": 91, "magnetic_order": "antiferromagnetic"}, "notes_on_the_results": {"notes": ["The parameters are for atoms at rest. Velocities are for the γ ray of 73 keV. The splitting has the sign of eQVzz, for the ground level's tabulated quadrupole moment Q of +751 mb (Stone, IAEA, INDC(NDS)-0833, 2021).", "At Ir the calculation gives a contact hyperfine field of size 7.0 T.", "By Löwdin's projections in the DFT code, Ir's d orbitals hold 7.93 electrons, and dxy + dx²−y² − (dxz + dyz)/2 − dz² is +0.03, with z along the axis of Vzz. These counts move charge from anions to cations, so they compare only between sites with like neighbours, and to about 0.03 electron. A positive imbalance makes Vzz more positive, but uneven p orbitals, which aren't counted, often outweigh it.", "The isomer shift is against Ir metal, from the density at the nucleus by a straight line that is fitted to the measured shifts of 7 sites. So few sites make the known error itself unsure, and five of them are complex ions, which we calculated in salts of our own choice.", "The remaining notes are on the crystal's structure and ground state.", "Only some starts reach its moments, and DFT often gives such a metal moments that the real one lacks, so this one's may not be real.", "In its magnetic order, a distortion strains the crystal by up to 0.2%, which is averaged out in the structure that is given."]}, "run_times": {"this_property": ["r²SCAN single point with electric field gradients (18 atoms, 720 k-points, spin-polarised): 7.8 min on 16 vCPUs (Intel Xeon).", "r²SCAN single point with electric field gradients on a coarser k-mesh as a check (18 atoms, 300 k-points, spin-polarised): 19 min on 4 vCPUs (Intel Xeon).", "r²SCAN single point (18 atoms, 512 k-points, spin-polarised): 3.0 min on 16 vCPUs (AMD EPYC).", "Together these used 4.1 vCPU-hours."]}}